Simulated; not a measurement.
{"formula": "Ca2RuO4", "space_group": "Pbca", "property": "electric field gradients and quadrupole couplings", "method": {"name": "r²SCAN", "program": "dft", "known_error": "In our tests on 74 crystals, none a known magnet or with a U, 83 quadrupole couplings lay typically 10% from the measured ones, but small ones can be far off, and in four salts with nearly degenerate d orbitals Fe's Mössbauer splittings were mostly 1.6 to 3 times too large."}, "notes": ["The gradients are for atoms at rest. Vzz is the tensor's principal value of largest size. A coupling is the size of eQVzz/h, for the isotope's tabulated quadrupole moment Q (Stone, IAEA, INDC(NDS)-0833, 2021). A site's number counts its element's sites in the structure's order.", "The gradients are those of the magnetic state, whose order, uneven filling of the orbitals or slight distortion can give a site a gradient or an asymmetry that the structure's symmetry forbids. Where it makes a site's atoms differ, the largest is given. An NQR line leaves out the hyperfine field of that order, which would split it.", "The remaining notes are on the crystal's structure and ground state.", "r²SCAN can choose the wrong magnetic order, or give one to a crystal that really has none."], "caution": "Some of these results are doubtful; see the notes after them.", "values": {"sites": {"Ca": {"Vzz_1e21_V_per_m2": 2.73, "asymmetry": 0.81, "isotope": "43Ca", "quadrupole_coupling_size_MHz": 2.69, "highest_NQR_line_MHz": 0.535}, "Ru": {"Vzz_1e21_V_per_m2": 9.51, "asymmetry": 0.1, "isotope": "101Ru", "quadrupole_coupling_size_MHz": 106, "highest_NQR_line_MHz": 31.7}, "O1": {"Vzz_1e21_V_per_m2": 4.81, "asymmetry": 0.1, "Vzz_axis": "towards a neighbouring Ru", "isotope": "17O", "quadrupole_coupling_size_MHz": 2.98, "highest_NQR_line_MHz": 0.892}, "O2": {"Vzz_1e21_V_per_m2": 10.1, "asymmetry": 0.27, "Vzz_axis": "at 16° to its shortest bond (to Ru)", "isotope": "17O", "quadrupole_coupling_size_MHz": 6.28, "highest_NQR_line_MHz": 1.86}}}, "structure": {"cell": {"a": 5.356, "b": 5.728, "c": 11.631}, "sites": [["Ca", "8c", -0.0004, 0.0675, 0.3532], ["Ru", "4a", 0, 0, 0], ["O", "8c", 0.0754, 0.0248, 0.8357], ["O", "8c", 0.1897, 0.1965, 0.5295]], "relaxed_in": "r²SCAN", "starting_structure": "a measured one from the Crystallography Open Database"}, "ground_state": {"method": "r²SCAN", "program": "dft", "energy_above_hull_meV_per_atom": 21, "magnetic_order": "antiferromagnetic"}, "notes_on_the_results": {"notes": ["By Löwdin's projections, O1's p orbital along the axis of Vzz holds 1.58 electrons, and the two across it 1.71 each on average; O2's p orbital along the axis of Vzz holds 1.50 electrons, and the two across it 1.74 each on average. These counts move charge from anions to cations, so they compare only between sites with like neighbours, and to about 0.03 electron. They can explain a change of tens of percent in a gradient, but no smaller one.", "Where the asymmetry is near 1, Vzz's sign and axis say little.", "The remaining notes are on the crystal's structure and ground state.", "Without a U, the gap in r²SCAN of a compound with moments on an open d shell can be several times too narrow.", "The ground state leaves out spin–orbit coupling, which is strong on Ru, and can change or remove the moments, and with them the order and any gap."]}, "run_times": {"this_property": ["r²SCAN single point with electric field gradients (28 atoms, 320 k-points, spin-polarised): 2.7 min on 16 vCPUs (AMD EPYC).", "r²SCAN single point (28 atoms, 320 k-points, spin-polarised): 3.1 min on 16 vCPUs (Intel Xeon).", "Together these used 94 vCPU-minutes."]}}